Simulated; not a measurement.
{"formula": "FeS2", "space_group": "Pa-3", "property": "the elastic constants, and the bulk, shear and Young's moduli, in a hybrid", "method": {"name": "small strains in a hybrid, starting from the crystal as relaxed in r²SCAN0", "program": "dft", "run_in": "r²SCAN0", "as_run": ["The DFT code strained the relaxed crystal in r²SCAN0. Its stresses are corrected for a coarse k-mesh by runs of r²SCAN."], "in_general": "The crystal is strained slightly along each independent direction, in the hybrid that relaxed it and its own magnetic order. Each cell's atoms are relaxed on a coarse k-mesh, and r²SCAN's change of stress on a fine one corrects for that, except in a magnetic or correlated insulator, or where a strain nearly closes r²SCAN's gap. The moduli are Hill's means at 0 K. The DFT code relaxes the crystal and each strained cell's atoms, and gives the stresses. Our own scripts combine them and fit the constants."}, "notes": ["The DFT code strained the relaxed crystal in r²SCAN0. Its stresses are corrected for a coarse k-mesh by runs of r²SCAN."], "values": {"bulk_modulus_in_GPa": 122, "shear_modulus_in_GPa": 135, "Young's_modulus_in_GPa": 296}, "structure": {"cell": {"a": 5.463}, "sites": [["Fe", "4a", 0, 0, 0], ["S", "8c", 0.3902, 0.3902, 0.3902]], "relaxed_in": "r²SCAN0", "starting_structure": "a measured one from the Crystallography Open Database"}, "notes_on_the_results": {"notes": ["Elastic constants in GPa (atoms relaxed under strains of about 1%): C₁₁ = 341, C₁₂ = 12.0, C₄₄ = 119.", "A polycrystal, by Hill's mean: bulk modulus 122 GPa, shear modulus 135 GPa, Young's modulus 296 GPa, Poisson's ratio 0.09.", "Held at the hybrid's lattice and not its own, and with its atoms relaxed, r²SCAN gives a bulk modulus of 132 GPa and a shear modulus of 132 GPa."]}, "run_times": {"this_calculation": ["r²SCAN relaxation in a fixed cell for the elastic constants (12 atoms, 108 k-points, 4 steps): 30 s on 4 vCPUs (Intel Xeon).", "r²SCAN relaxation in a fixed cell for the elastic constants, 2 runs (12 atoms, 108 k-points, 5 steps): 31 s each on 16 vCPUs (AMD EPYC).", "r²SCAN0 relaxation in a fixed cell for the elastic constants, 2 runs (12 atoms, 32 k-points, 4 steps): 2.9 to 3.1 min each on 16 vCPUs (AMD EPYC).", "r²SCAN single point for the elastic constants, 4 runs (12 atoms): from 6 s (32 k-points) to 13 s (108 k-points) on 4 vCPUs (Intel Xeon), summing to 38 s.", "Together these used 2.0 vCPU-hours."]}}